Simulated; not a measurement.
{"formula": "Ag2HfS3", "space_group": "C2/m", "property": "Bader charges", "method": {"name": "r²SCAN, with Bader's analysis of the density", "program": "our DFT code", "known_error": "In our tests on over 100 crystals, our DFT code's and VASP's mean charges of an element differed by 0.01 e in the median, and by about 0.3 e at most, in perchlorates, where our DFT code's match a calculation with all the electrons."}, "notes": ["A Bader charge is not an oxidation state: in a salt it's usually smaller, and in an alloy it also counts how the atoms share the space.", "Our own script averages the atoms' charges, and gives any maximum of the density on a bond between two like atoms of a non-metal or metalloid to those atoms.", "The values leave out spin–orbit coupling.", "The remaining notes are on the crystal's structure and ground state.", "r²SCAN puts Cu's and Ag's filled d levels too high, so such a compound's gap is typically 0.6 to 1.1 eV too narrow, and can close."], "caution": "The crystal's structure or ground state is in some doubt; see the notes after the results.", "structure": {"cell": {"a": 6.581, "b": 11.407, "c": 6.738, "beta": 109.05}, "sites": [["Ag", "2a", 0, 0, 0], ["Ag", "2d", 0, 0.5, 0.5], ["Ag", "4g", 0, 0.3459, 0], ["Hf", "4h", 0, 0.1697, 0.5], ["S", "4i", 0.2122, 0, 0.7308], ["S", "8j", 0.2417, 0.1819, 0.2705]], "relaxed_in": "r²SCAN", "starting_structure": "a calculated one from the Alexandria database"}, "values": {"mean_charges_e": {"Ag": 0.52, "Hf": 2.28, "S": -1.11}, "mean_basin_volumes_Å3": {"Ag": 18.7, "Hf": 12.3, "S": 23.3}}, "ground_state": {"method": "r²SCAN", "program": "our DFT code", "energy_above_hull_meV_per_atom": 58, "magnetic_order": "none"}, "notes_on_the_results": {"notes": ["The remaining notes are on the crystal's structure and ground state.", "Another structure of this formula, a measured one (COD 1509813) in space group Cmce, lies 51 meV per atom below the crystal."]}, "run_times": {"this_property": ["Our DFT code, r²SCAN single point with Bader charges (12 atoms, 180 k-points): 36 s on 4 vCPUs (Intel Xeon)."]}}